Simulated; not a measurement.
{"formula": "WFe2Ir", "space_group": "P4/mmm", "property": "orbital make-up of the electronic states", "method": {"name": "r²SCAN, with Löwdin's projections of the states", "program": "our DFT code", "known_error": "In our tests on 61 crystals, our DFT code and VASP agreed within 0.05 eV on a centre and 1 point on a share nine times in ten, but another choice of orbitals often changes a share by 10 to 60% of itself, and typically moves a centre by 0.1 eV, or by 0.3 for an early metal's d and 0.7 for a metal's p."}, "notes": ["Our DFT code projects the states on free atoms' orbitals, made orthogonal by Löwdin's method, and our own script averages over energy, so counts and shares are approximate.", "A shell's centre is the mean energy of the middle 80% of its filled states, over all its element's atoms, and its marks are the means around their 10% and 90% points. Its count includes its share of the bonds, so a formally empty shell has one too.", "Energies are from the Fermi level, and states are counted down to −12 eV, or −17 for W 5d. A shell may have gaps between its marks, so its centre is a mean and needn't be a level. Weight in a distant band can pull a mark far out, and the centre too.", "Densities of states are of both spins, and are converged to about 5%, except beside narrow peaks and in dips. Those at the Fermi level are averaged over about 0.1 eV, so beside a steep edge they take in its tail.", "The rest of the states lies in shells that aren't named, such as most elements' outer s, or in no orbital, as between the atoms. Most metals' empty p shells aren't projected on, so their neighbours' counts and shares take in part of that weight.", "These states are calculated without spin–orbit coupling, which would split Ir 5d and W 5d.", "The remaining notes are on the crystal's structure and ground state.", "r²SCAN puts the magnetic metals Cr, Fe and Co too low in energy beside many of their compounds, so one that has been made can seem unstable, most of all where that element is among its competing phases.", "r²SCAN can give a metal moments that are too large, or that the real one lacks, and can choose the wrong order."], "values": {"filled_shells": {"W 5d": {"electrons_per_atom": 5.1, "centre_eV": -3.32, "lower_mark_eV": -6.0, "upper_mark_eV": -0.8}, "Fe 3d": {"electrons_per_atom": 6.7, "centre_eV": -2.88, "lower_mark_eV": -5.2, "upper_mark_eV": -0.9}, "Ir 5d": {"electrons_per_atom": 7.9, "centre_eV": -3.99, "lower_mark_eV": -6.0, "upper_mark_eV": -1.5}}, "states_at_the_fermi_level_per_eV_per_atom": 0.56, "mean_states_per_eV_per_atom_in_ranges_from_the_fermi_level": {"−1.5 to 0 eV": 0.83, "−0.3 to 0 eV": 0.56, "0 to 0.3 eV": 0.6, "0 to 1.5 eV": 0.92}, "shares_at_the_fermi_level_percent": {"Fe 3d": 59, "W 5d": 20, "Ir 5d": 13, "the rest": 8}, "states_at_the_fermi_level_per_eV_per_atom_of_its_element": {"W 5d": 0.45, "Fe 3d": 0.66, "Ir 5d": 0.29}}, "structure": {"cell": {"a": 3.846, "c": 3.558}, "sites": [["W", "1a", 0, 0, 0], ["Fe", "2e", 0, 0.5, 0.5], ["Ir", "1c", 0.5, 0.5, 0]], "relaxed_in": "r²SCAN", "starting_structure": "a calculated one from the Alexandria database"}, "ground_state": {"method": "r²SCAN", "program": "our DFT code", "energy_above_hull_meV_per_atom": 144, "magnetic_order": "antiferromagnetic"}, "notes_on_the_results": {"notes": ["Within 1.5 eV of the Fermi level the density of states, per eV and atom and averaged over about 0.1 eV, is highest (1.30) at +1.30 eV. Within 1.5 eV of the Fermi level it is lowest (0.56) at −0.15 eV."]}, "run_times": {"this_property": ["Our DFT code, r²SCAN single point with density of states (4 atoms, 810 k-points, 5,202-point k-mesh for the density of states, spin-polarised): 27 s on 16 vCPUs (AMD EPYC)."]}}